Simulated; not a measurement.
{"film": "amorphous In–Sn–Zn oxide (In:Sn:Zn = 3:1:2)", "defect": "one added H", "series": "Added H atoms in amorphous In–Sn–Zn oxide (In:Sn:Zn = 3:1:2), from site to site", "method": "Plane-wave PAW DFT in our DFT code, at the one k-point (¼, ¼, ¼) and at the film's own fixed lattice. r²SCAN found the structures, with the middle of a smooth cutoff at 330 eV in the searches and then at 540 eV. HSE06, DD-PBE0 and HISS are single points at those structures, at 510 eV. DD-PBE0 has 1/ε∞ = 0.251 of exact exchange, by the film's calculated ε∞, and HISS is a double range-separated hybrid. An even number of electrons was relaxed without spin, and then tested for a lower magnetic state in r²SCAN, but in the hybrids only at saddles with a narrow gap. \"HSE06, relaxed\" is no single point, but has each structure converged again in HSE06. At each charge DFT relaxed starting structures about the site, and for a full shell that stayed there a learned potential proposed more. The lowest form at the site was taken, which needn't be the lowest in the cell. Where hops were searched, it then settled, step by step, into any lower minimum that it reaches with its electrons kept, either over less than 0.2 eV or, if that minimum is no hop away, by a way no higher than its lowest hop. Values are for the settled form unless they say otherwise. H was searched throughout one sphere, of radius 3.5 Å about an O, so its forms lie at different places. At +1 it's a hydroxyl. At −1 it was searched as H⁻ on metal, and separately as a hydroxyl beside two electrons that metals trap within 4.2 Å of the H, and a level takes the lower of those in each method unless it says otherwise. That second search mostly began by drawing two metals together as the O between them made way, or by making room for a lone pair on any Sn, Sb or Ge. It had no learned potential, hops or settling, so how fast its form arises is unknown, and charge 0 wasn't started from it. A hop moves an O or H by over 1.5 Å to another site, or changes what an H is bonded to. It keeps any trapped electrons at every minimum and saddle on its way, and in r²SCAN has a barrier back of at least 0.15 eV. Its barrier is r²SCAN's highest saddle over the start, with no zero-point energy or correction for images. Where it has several, those within 0.1 eV of that one were tested too, and some lower ones, as where its prefactor is large. Its rate adds the waiting time over any of them that lengthens the wait by a quarter or more in some method. An untested one may still be the slowest. A rate is along that one way, and counts no time in any minimum but the start. A hop's end may fall further. A single hop may be undone, so these aren't the activation energies of diffusion. Climbing-image nudged elastic bands (NEBs) ran towards the likeliest neighbouring minima. A saddle was sought at each hump, and any that converged was relaxed down both sides, until saddles, or NEBs with no hump, joined the two ends, or a few rounds had run. The lowest hops found are given, with each sort of end in turn. Rates are from harmonic transition-state theory with quantum modes and no thermal expansion, times Skodje and Truhlar's tunnelling factor for a parabolic barrier. A prefactor is one saddle's rate divided by exp(−barrier/kT), so it includes the zero-point energy, which the barrier leaves out. Every method's rate has r²SCAN's prefactor, in which any other mode within 15 cm⁻¹ of zero counts as 15. The modes are the whole cell's, at the lower cutoff. Structures and charges are r²SCAN's. A metal counts as bonded to O and to H within 2.65 and 2.45 Å for In, 2.6 and 2.35 Å for Sn and 2.5 and 2.25 Å for Zn. A bond to O is broken or made if it passes that by 0.15 Å on both sides. Coordinates are in Å from the O, the vacant site, the H or the middle of two H.", "film's_making": "The film is modelled by 6 cubic and periodic cells of 145 atoms, with no surface and no hydrogen of their own. They're fully oxidised (In at +3, Sn at +4, Zn at +2), so no cation dopes them, and they have no carriers. A learned potential cooled each from a melt, at 30 K/ps from 1,900 to 700 K, at no pressure. Its cations began mixed at random, and cells so small can't show whether they would separate. r²SCAN relaxed the cells to zero pressure, though a cube keeps a shear stress, mostly of 1 to 2 GPa, and aged them: it put a vacancy (neutral, and +2) or a proton at each O, or a hydride beside each metal atom, relaxed, undid that and relaxed again, and kept forms that were over 0.04 eV lower with no O–O or metal–metal bond. A wider search can still find lower ones. A sputtered or ALD film isn't made so, and its structure may differ.", "known_errors": "A random sample of defects was repeated, across some tens of amorphous oxides of In or Sn with various other cations. At the same structures, 55 r²SCAN barriers differed in VASP by 0.04 eV (root mean square; 5% of their mean). Against the RPA at the same structures, 227 barriers differed by 14% of their mean in r²SCAN, 8% in HSE06, 7% in DD-PBE0 and 18% in HISS (root mean squares). On average r²SCAN's were 7% lower, and HISS's 7% higher. The following tests are of the same methods in amorphous In–Ga–Zn oxides, and not in this film. At 34 sites r²SCAN's search was repeated with twice the effort and another seed. Of their 50 lowest barriers, 37 stayed within 0.05 eV. The rest moved by a median of 24%, and three several-fold, mostly as the defect began in another form. At the full cutoff and with opposite finite differences, 12 hops' r²SCAN prefactors moved by 0.08 of a decade (root mean square; 20%), but the harmonic approximation itself wasn't tested. Converged again in cells eight times as large, in r²SCAN at the lower cutoff, 61 barriers moved by 0.10 eV (root mean square; 12% of their mean), and most where the defect rearranges the film widely. Nine more had saddles whose filled level lay over r²SCAN's conduction edge or within 0.3 eV of it, and at least four of those ionised. Even with their electrons kept at the defect, the nine fell by 25% on average (17% in HSE06 at those structures), and two by over 75%. ", "lab_check": "Nothing that this method gives for defects in this film has been checked against measurements. Against six measured amorphous oxides with Sn or Mg, HSE06's gaps were on average 31% too narrow, and HISS's and DD-PBE0's 12 and 15% off (root mean squares). What follows is of the same method in oxides of In, Ga and Zn alone. We found no measurement of single hops in a film, or of H⁻'s, so only H⁺'s long-range diffusion was tested. For H⁺ in crystalline In₂O₃, HSE06's diffusivity at 450 °C was 6 times the measured one, within our bar of 30 times, but its activation energy was 44% (0.21 eV) too high, which misses our bar of 25%. In amorphous InGaZnO₄, HSE06's diffusivity (a geometric mean of eight cells) was off from four measured ones by a factor of 12 (from the logarithms' root mean square), within the bar of 30, being about 12 times too low at 100 °C and 19 times too high at 400. Its activation energy was 54% (0.44 eV) over the slope through those four, which misses the bar of 25%, and the other methods' were 46 to 68% over. The search was widened after the first comparison, in which HSE06 had a factor of 14 and 61%. The four are from one study, by way of a later paper's figure, of films rich in H whose ratio we took to be 1:1:1, and don't lie on one line: deuterium's slope up to 200 °C is 0.89 eV, and H's from 300 °C is 1.29. In crystalline ZnO, where we set no bar as measured slopes disagree, HSE06's diffusivity at 300 °C was about 85 times two measured ones, which traps may lower. Models of films' anneals and transistors' drift that were built on like calculations have missed their tests against measurements.", "cell": {"atoms": "In30 Sn10 Zn20 O85", "side_Å": 12.29, "film's_density_g/cm³": 6.55}, "site": "cell 5, site 93, an O that was chosen at random, apart from its cell's others", "charges": [{"charge": "+1", "start": {"hydrogen_is": "a hydroxyl", "hydrogen": [{"nearest_O_Å": 0.971, "next_O_Å": 2.15, "between_those_O_Å": 2.78, "nearest_O's_metals": "In at 2.13 Å (6 O), Zn at 2.18 Å (4 O), In at 2.38 Å (7 O)", "Bader_charge_e": 0.57}]}, "search": "15 relaxations at neighbouring places, 40 NEBs and 44 saddles, after pooling with another search in this cell", "hops": [{"hop": "the proton moves to another O", "saddles_on_the_way": 4, "H_moves_Å": [3.09], "film's_change": {"furthest_move": "O by 0.77 Å", "move_over_0.5_Å": "3 O and 1 Sn", "bonds_broken": "2 In–O, 1 Sn–O and 2 Zn–O", "bonds_made": "1 Sn–O and 1 Zn–O"}, "saddle": {"its_unstable_mode_moves_most": "H", "hydrogen": [{"nearest_O_Å": 1.197, "next_O_Å": 1.27, "between_those_O_Å": 2.47, "nearest_O's_metals": "Zn at 2.03 Å (4 O), Zn at 2.06 Å (4 O), In at 2.14 Å (5 O)", "Bader_charge_e": 0.6}], "atoms_within_3.5_Å_of_the_moving_H_xyz": "H 0.00 0.00 0.00; O 0.56 0.78 -0.72; O -0.51 -0.91 0.72; O -1.43 1.69 0.87; O 0.11 -1.75 -1.67; Zn -0.86 0.72 -2.16; In 2.00 -0.70 -1.29; In 1.13 -1.31 2.02; Zn -0.20 2.67 -0.42; In -2.70 -0.15 0.51; Zn -0.21 1.55 2.28; O 1.48 0.74 2.55; Sn -0.71 -2.94 -0.37; O 2.62 -1.67 0.49; O -2.73 0.27 -1.60", "imaginary_wavenumber_cm⁻¹": 892}, "end": {"hydrogen_is": "a hydroxyl", "hydrogen": [{"nearest_O_Å": 1.028, "next_O_Å": 1.53, "between_those_O_Å": 2.54, "nearest_O's_metals": "Zn at 1.99 Å (4 O), Zn at 2.02 Å (4 O), In at 2.31 Å (5 O)", "Bader_charge_e": 0.62}]}, "end_over_the_start_eV": {"r²SCAN": 0.29, "HSE06": 0.16, "DD-PBE0": 0.16, "HISS": 0.05, "HSE06, relaxed": 0.15}, "barrier_eV": {"r²SCAN": 0.48, "HSE06": 0.29, "DD-PBE0": 0.3, "HISS": 0.12, "HSE06, relaxed": 0.3}, "barrier's_range_across_methods": {"eV": 0.36, "percent_of_their_mean": 122}, "zero-point_change_eV": -0.06, "other_saddles_that_slow_it": [{"over_r²SCAN's_highest_eV": {"r²SCAN": -0.01, "HSE06": 0.07, "DD-PBE0": 0.07, "HISS": 0.18}, "imaginary_wavenumber_cm⁻¹": 73, "zero-point_change_eV": 0.01, "prefactor_THz": {"100 °C": 2.4, "250 °C": 2.6, "400 °C": 2.6}}, {"over_r²SCAN's_highest_eV": {"r²SCAN": -0.05, "HSE06": -0.03, "DD-PBE0": -0.03, "HISS": 0.0}, "imaginary_wavenumber_cm⁻¹": 109, "zero-point_change_eV": 0.02, "prefactor_THz": {"100 °C": 2.0, "250 °C": 2.2, "400 °C": 2.3}}, {"over_r²SCAN's_highest_eV": {"r²SCAN": -0.43, "HSE06": -0.25, "DD-PBE0": -0.26, "HISS": -0.08}, "imaginary_wavenumber_cm⁻¹": 59, "zero-point_change_eV": 0.0, "prefactor_THz": {"100 °C": 1.8, "250 °C": 1.8, "400 °C": 1.8}}], "rates": {"100 °C": {"prefactor_THz": 25.0, "log10_of_the_rate_per_second": {"r²SCAN": 5.9, "HSE06": 7.4, "DD-PBE0": 7.4, "HISS": 8.3, "HSE06, relaxed": 7.3}, "range_in_decades": 2.4, "H's_rate_over_D's": 1.3}, "250 °C": {"prefactor_THz": 9.8, "log10_of_the_rate_per_second": {"r²SCAN": 7.6, "HSE06": 8.8, "DD-PBE0": 8.8, "HISS": 9.5, "HSE06, relaxed": 8.8}, "range_in_decades": 1.9, "H's_rate_over_D's": 1.4}, "400 °C": {"prefactor_THz": 5.8, "log10_of_the_rate_per_second": {"r²SCAN": 8.6, "HSE06": 9.6, "DD-PBE0": 9.5, "HISS": 10.1, "HSE06, relaxed": 9.5}, "range_in_decades": 1.5, "H's_rate_over_D's": 1.4}}, "notes": ["Its rates, and H's over D's (in r²SCAN), count the other saddles given too, while the barrier and the prefactor beside them are those of r²SCAN's highest alone. A height over it is from single points at both saddles, as the search left them, with spin tested only at a narrow gap. Relaxed HSE06 takes HSE06's."]}, {"hop": "the proton moves to another O", "saddles_on_the_way": 2, "H_moves_Å": [1.44], "film's_change": {"furthest_move": "O by 0.80 Å", "move_over_0.5_Å": "6 O, 2 Zn and 2 In", "bonds_broken": "3 In–O, 2 Sn–O and 3 Zn–O", "bonds_made": "2 In–O, 1 Sn–O and 4 Zn–O"}, "saddle": {"its_unstable_mode_moves_most": "H", "hydrogen": [{"nearest_O_Å": 1.144, "next_O_Å": 1.32, "between_those_O_Å": 2.41, "nearest_O's_metals": "Zn at 1.94 Å (4 O), Zn at 2.09 Å (4 O), Zn at 2.19 Å (5 O), In at 2.41 Å (7 O)", "Bader_charge_e": 0.61}], "atoms_within_3.5_Å_of_the_moving_H_xyz": "H 0.00 0.00 0.00; O -0.42 1.05 0.17; O 0.09 -1.31 0.15; In -2.14 -0.59 -0.22; Zn 0.45 1.11 1.91; O 1.71 0.91 -1.80; Zn 0.58 2.31 -1.17; In 1.88 -1.64 1.28; Zn -0.04 0.35 -2.84; O 2.23 0.40 1.86; O 0.74 -1.72 -2.35; O -2.00 -0.04 -2.31; O -2.30 -0.56 1.96; Zn -1.71 2.81 0.17; Sn 0.01 -3.10 -1.12; O -3.14 1.42 -0.31; O -1.96 -2.69 -0.94", "imaginary_wavenumber_cm⁻¹": 683}, "end": {"hydrogen_is": "a hydroxyl", "hydrogen": [{"nearest_O_Å": 0.997, "next_O_Å": 1.73, "between_those_O_Å": 2.69, "nearest_O's_metals": "Zn at 1.95 Å (4 O), Zn at 2.06 Å (5 O), In at 2.32 Å (7 O)", "Bader_charge_e": 0.61}]}, "end_over_the_start_eV": {"r²SCAN": 0.72, "HSE06": 0.58, "DD-PBE0": 0.59, "HISS": 0.55, "HSE06, relaxed": 0.59}, "barrier_eV": {"r²SCAN": 0.91, "HSE06": 0.77, "DD-PBE0": 0.79, "HISS": 0.76, "HSE06, relaxed": 0.79}, "barrier's_range_across_methods": {"eV": 0.15, "percent_of_their_mean": 18}, "zero-point_change_eV": -0.11, "rates": {"100 °C": {"prefactor_THz": 71.0, "log10_of_the_rate_per_second": {"r²SCAN": 1.6, "HSE06": 3.4, "DD-PBE0": 3.2, "HISS": 3.6, "HSE06, relaxed": 3.1}, "range_in_decades": 2.0, "H's_rate_over_D's": 3.9}, "250 °C": {"prefactor_THz": 22.0, "log10_of_the_rate_per_second": {"r²SCAN": 4.6, "HSE06": 5.9, "DD-PBE0": 5.8, "HISS": 6.0, "HSE06, relaxed": 5.7}, "range_in_decades": 1.4, "H's_rate_over_D's": 2.7}, "400 °C": {"prefactor_THz": 12.0, "log10_of_the_rate_per_second": {"r²SCAN": 6.3, "HSE06": 7.3, "DD-PBE0": 7.2, "HISS": 7.4, "HSE06, relaxed": 7.1}, "range_in_decades": 1.1, "H's_rate_over_D's": 2.2}}}, {"hop": "the proton moves to another O", "saddles_on_the_way": 2, "H_moves_Å": [2.34], "film's_change": {"furthest_move": "O by 0.87 Å", "move_over_0.5_Å": "5 O and 1 Zn", "bonds_broken": "4 In–O, 2 Sn–O and 3 Zn–O", "bonds_made": "3 In–O, 1 Sn–O and 2 Zn–O"}, "saddle": {"its_unstable_mode_moves_most": "H", "hydrogen": [{"nearest_O_Å": 1.139, "next_O_Å": 1.34, "between_those_O_Å": 2.48, "nearest_O's_metals": "Sn at 2.05 Å (6 O), In at 2.16 Å (6 O), In at 2.36 Å (5 O)", "Bader_charge_e": 0.61}], "atoms_within_3.5_Å_of_the_moving_H_xyz": "H 0.00 0.00 0.00; O 0.95 -0.63 -0.08; O -1.07 0.81 -0.01; Zn 0.40 1.93 -0.87; Sn 0.34 -2.08 1.23; O 0.16 0.76 -2.34; O 0.26 -0.41 2.47; O -1.65 -1.72 1.03; In -1.55 0.77 2.06; In 1.13 -1.16 -2.16; In -2.12 0.17 -1.76; O 1.97 2.25 0.39; In 3.03 0.43 0.22; O -1.09 -1.65 -2.40; O 0.09 -3.41 -0.38; O -0.28 2.56 2.35", "imaginary_wavenumber_cm⁻¹": 456}, "end": {"hydrogen_is": "a hydroxyl", "hydrogen": [{"nearest_O_Å": 0.991, "next_O_Å": 1.76, "between_those_O_Å": 2.72, "nearest_O's_metals": "Zn at 2.16 Å (4 O), In at 2.17 Å (6 O), In at 2.20 Å (6 O)", "Bader_charge_e": 0.6}]}, "end_over_the_start_eV": {"r²SCAN": 0.8, "HSE06": 0.61, "DD-PBE0": 0.62, "HISS": 0.46, "HSE06, relaxed": 0.63}, "barrier_eV": {"r²SCAN": 1.1, "HSE06": 0.93, "DD-PBE0": 0.94, "HISS": 0.85, "HSE06, relaxed": 0.95}, "barrier's_range_across_methods": {"eV": 0.25, "percent_of_their_mean": 27}, "zero-point_change_eV": -0.06, "rates": {"100 °C": {"prefactor_THz": 6.0, "log10_of_the_rate_per_second": {"r²SCAN": -2.1, "HSE06": 0.2, "DD-PBE0": 0.0, "HISS": 1.4, "HSE06, relaxed": 0.0}, "range_in_decades": 3.4, "H's_rate_over_D's": 3.0}, "250 °C": {"prefactor_THz": 2.7, "log10_of_the_rate_per_second": {"r²SCAN": 1.8, "HSE06": 3.4, "DD-PBE0": 3.3, "HISS": 4.3, "HSE06, relaxed": 3.3}, "range_in_decades": 2.4, "H's_rate_over_D's": 2.2}, "400 °C": {"prefactor_THz": 1.7, "log10_of_the_rate_per_second": {"r²SCAN": 4.0, "HSE06": 5.2, "DD-PBE0": 5.2, "HISS": 5.9, "HSE06, relaxed": 5.1}, "range_in_decades": 1.9, "H's_rate_over_D's": 1.9}}}, {"hop": "the proton moves to another O", "saddles_on_the_way": 3, "H_moves_Å": [3.59], "film's_change": {"furthest_move": "O by 0.82 Å", "move_over_0.5_Å": "5 O, 1 Zn and 1 In", "bonds_broken": "4 In–O, 2 Sn–O and 2 Zn–O", "bonds_made": "3 In–O, 1 Sn–O and 2 Zn–O"}, "saddle": {"its_unstable_mode_moves_most": "H", "hydrogen": [{"nearest_O_Å": 1.183, "next_O_Å": 1.31, "between_those_O_Å": 2.46, "nearest_O's_metals": "Zn at 2.05 Å (4 O), Zn at 2.10 Å (4 O), In at 2.29 Å (7 O)", "Bader_charge_e": 0.58}], "atoms_within_3.5_Å_of_the_moving_H_xyz": "H 0.00 0.00 0.00; O -0.95 0.42 0.57; O 0.80 -0.45 -0.93; In -1.17 0.54 -1.70; Zn -0.55 -1.27 1.67; O 1.35 -1.86 1.26; Zn 1.51 2.20 -0.02; O 0.22 2.32 -1.36; In 2.71 -0.68 0.05; Zn -1.82 2.27 1.02; O -1.13 -1.72 -2.34; O -2.01 -2.28 0.73; Sn 0.83 -2.20 -2.31; O 3.11 1.37 0.51", "imaginary_wavenumber_cm⁻¹": 1059}, "end": {"hydrogen_is": "a hydroxyl", "hydrogen": [{"nearest_O_Å": 0.976, "next_O_Å": 2.29, "between_those_O_Å": 3.24, "nearest_O's_metals": "Zn at 2.10 Å (4 O), Zn at 2.14 Å (4 O), In at 2.41 Å (6 O)", "Bader_charge_e": 0.57}]}, "end_over_the_start_eV": {"r²SCAN": 0.72, "HSE06": 0.55, "DD-PBE0": 0.55, "HISS": 0.39, "HSE06, relaxed": 0.56}, "barrier_eV": {"r²SCAN": 1.26, "HSE06": 1.12, "DD-PBE0": 1.14, "HISS": 1.07, "HSE06, relaxed": 1.13}, "barrier's_range_across_methods": {"eV": 0.2, "percent_of_their_mean": 17}, "zero-point_change_eV": -0.1, "rates": {"100 °C": {"prefactor_THz": 260.0, "log10_of_the_rate_per_second": {"r²SCAN": -2.7, "HSE06": -0.8, "DD-PBE0": -0.9, "HISS": 0.0, "HSE06, relaxed": -0.9}, "range_in_decades": 2.7, "H's_rate_over_D's": 5.6}, "250 °C": {"prefactor_THz": 67.0, "log10_of_the_rate_per_second": {"r²SCAN": 1.7, "HSE06": 3.0, "DD-PBE0": 2.9, "HISS": 3.6, "HSE06, relaxed": 2.9}, "range_in_decades": 1.9, "H's_rate_over_D's": 3.3}, "400 °C": {"prefactor_THz": 35.0, "log10_of_the_rate_per_second": {"r²SCAN": 4.1, "HSE06": 5.1, "DD-PBE0": 5.0, "HISS": 5.6, "HSE06, relaxed": 5.1}, "range_in_decades": 1.5, "H's_rate_over_D's": 2.5}}}]}, {"charge": "−1", "start": {"hydrogen_is": "H on metal", "hydrogen": [{"nearest_O_Å": 2.447, "its_metals": "In at 1.83 Å (5 O), In at 1.88 Å (5 O)", "Bader_charge_e": -0.4}]}, "search": "62 relaxations at neighbouring places, 29 NEBs and 36 saddles", "ionising": "It can give electrons to the conduction band, as it becomes a hydroxyl. In r²SCAN the lowest such way found has its top 1.07 eV over the start. That is only an upper bound, and has no rate, since the band lies well over its true edge at this k-point.", "hops": [{"hop": "H moves among the metals", "saddles_on_the_way": 1, "H_moves_Å": [2.74], "film's_change": {"furthest_move": "O by 0.83 Å", "move_over_0.5_Å": "4 O and 1 Zn", "bonds_broken": "1 Sn–O and 2 Zn–O", "bonds_made": "2 In–O and 2 Zn–O"}, "saddle": {"its_unstable_mode_moves_most": "H", "hydrogen": [{"nearest_O_Å": 2.25, "its_metals": "In at 1.73 Å (4 O)", "Bader_charge_e": -0.35}], "atoms_within_3.5_Å_of_the_moving_H_xyz": "H 0.00 0.00 0.00; In -1.65 -0.15 0.48; O 0.69 -1.37 -1.65; Zn 2.10 -0.26 -0.88; O -1.11 1.74 1.45; O 1.97 1.64 -0.33; In -0.36 0.26 -2.64; Zn 0.59 2.52 0.72; Zn 1.21 -1.10 2.16; O -1.71 -2.32 -0.48; O 2.70 -1.10 0.84; O -1.49 2.06 -2.15; O 0.64 -3.09 1.08; O -0.06 -0.20 3.35; Sn 0.07 -3.23 -0.93; O -2.58 -1.36 1.90", "imaginary_wavenumber_cm⁻¹": 323}, "end": {"hydrogen_is": "H on metal", "hydrogen": [{"nearest_O_Å": 2.385, "its_metals": "Zn at 1.56 Å (3 O), In at 1.88 Å (5 O)", "Bader_charge_e": -0.42}]}, "end_over_the_start_eV": {"r²SCAN": 0.03, "HSE06": 0.02, "DD-PBE0": 0.02, "HISS": -0.08, "HSE06, relaxed": 0.01}, "barrier_eV": {"r²SCAN": 0.52, "HSE06": 0.54, "DD-PBE0": 0.54, "HISS": 0.58, "HSE06, relaxed": 0.52}, "barrier's_range_across_methods": {"eV": 0.06, "percent_of_their_mean": 11}, "zero-point_change_eV": -0.04, "rates": {"100 °C": {"prefactor_THz": 44.0, "log10_of_the_rate_per_second": {"r²SCAN": 6.7, "HSE06": 6.3, "DD-PBE0": 6.4, "HISS": 5.8, "HSE06, relaxed": 6.6}, "range_in_decades": 0.8, "H's_rate_over_D's": 1.6}, "250 °C": {"prefactor_THz": 37.0, "log10_of_the_rate_per_second": {"r²SCAN": 8.6, "HSE06": 8.4, "DD-PBE0": 8.4, "HISS": 8.0, "HSE06, relaxed": 8.6}, "range_in_decades": 0.6, "H's_rate_over_D's": 1.5}, "400 °C": {"prefactor_THz": 35.0, "log10_of_the_rate_per_second": {"r²SCAN": 9.7, "HSE06": 9.5, "DD-PBE0": 9.5, "HISS": 9.2, "HSE06, relaxed": 9.6}, "range_in_decades": 0.5, "H's_rate_over_D's": 1.4}}}, {"hop": "from H on metal to a hydroxyl", "saddles_on_the_way": 1, "H_moves_Å": [1.43], "film's_change": {"furthest_move": "O by 0.77 Å", "move_over_0.5_Å": "5 O", "bonds_broken": "2 In–O and 1 Zn–O", "bonds_made": "2 In–O and 2 Zn–O"}, "saddle": {"its_unstable_mode_moves_most": "H", "hydrogen": [{"nearest_O_Å": 1.511, "its_metals": "In at 1.94 Å (5 O), In at 2.09 Å (5 O)", "Bader_charge_e": -0.08}], "atoms_within_3.5_Å_of_the_moving_H_xyz": "H 0.00 0.00 0.00; O -0.19 0.96 -1.15; In -0.10 -1.43 1.30; In 1.01 -0.98 -1.55; O -1.16 -1.62 -1.75; O 0.46 0.34 2.62; Zn -1.19 1.25 2.24; Zn 1.61 2.10 -1.02; Zn -1.35 2.42 -0.62; O -2.42 1.34 0.78; O -2.33 -1.67 0.89; Zn -1.91 0.44 -2.28; O 1.87 -2.40 -0.12; Zn 2.02 1.33 1.87; O 1.30 2.79 0.80; O 2.23 0.66 -2.20", "imaginary_wavenumber_cm⁻¹": 995}, "end": {"hydrogen_is": "a hydroxyl", "hydrogen": [{"nearest_O_Å": 0.972, "next_O_Å": 2.39, "between_those_O_Å": 2.85, "nearest_O's_metals": "Zn at 1.97 Å (4 O), Zn at 2.15 Å (5 O), Zn at 2.23 Å (4 O), In at 2.63 Å (5 O)", "Bader_charge_e": 0.53}], "trapped_electrons": {"of_the_highest_filled_level": "In with 4 O has 20% (and gains 0.72 e), In with 5 O has 9% (and gains 0.31 e)", "closest_of_those_metals": "In–In at 2.94 Å, against 3.49 in the perfect film"}}, "end_over_the_start_eV": {"r²SCAN": -0.42, "HSE06": -0.44, "DD-PBE0": -0.43, "HISS": -0.21}, "barrier_eV": {"r²SCAN": 0.67, "HSE06": 0.78, "DD-PBE0": 0.79, "HISS": 1.06, "HSE06, relaxed": 0.78}, "barrier's_range_across_methods": {"eV": 0.39, "percent_of_their_mean": 48}, "zero-point_change_eV": -0.09, "rates": {"100 °C": {"prefactor_THz": 160.0, "log10_of_the_rate_per_second": {"HSE06": 3.7, "DD-PBE0": 3.5, "HISS": -0.1, "HSE06, relaxed": 3.7}, "range_in_decades": 3.8, "H's_rate_over_D's": 2.9}, "250 °C": {"prefactor_THz": 66.0, "log10_of_the_rate_per_second": {"HSE06": 6.3, "DD-PBE0": 6.2, "HISS": 3.6, "HSE06, relaxed": 6.3}, "range_in_decades": 2.7, "H's_rate_over_D's": 2.0}, "400 °C": {"prefactor_THz": 45.0, "log10_of_the_rate_per_second": {"HSE06": 7.8, "DD-PBE0": 7.7, "HISS": 5.7, "HSE06, relaxed": 7.8}, "range_in_decades": 2.1, "H's_rate_over_D's": 1.7}}, "notes": ["At the saddle, in r²SCAN, the highest filled level lies over the conduction edge or within 0.3 eV of it, so in a larger cell the band may take its electrons.", "At the end, in r²SCAN, the highest filled level lies over the conduction edge or within 0.3 eV of it, so in a larger cell the band may take its electrons.", "At the end, relaxing in HSE06 led to another structure, with a move of 1.0 Å, so that has no value."]}]}], "note_on_the_runs": "A run of rough relaxations has up to four, with the time of all and the steps of the longest.", "run_times": ["rough r²SCAN relaxations of a search, in our DFT code, 22 runs (146 atoms): 183 to 1,193 s each on 4 vCPUs (AMD EPYC, Intel Xeon).", "rough r²SCAN bands, with their saddles and descents, in our DFT code, 69 runs (146 atoms): 142 to 4,609 s each on 4 vCPUs (AMD EPYC, Intel Xeon).", "r²SCAN saddle search and single point, in our DFT code, 7 runs (146 atoms): 201 to 1,022 s each on 8 vCPUs (AMD EPYC, Intel Xeon).", "a rough r²SCAN saddle and its descents, in our DFT code, 2 runs (146 atoms): 201 to 277 s each on 4 vCPUs (AMD EPYC, Intel Xeon).", "single points in HSE06, DD-PBE0, HISS, with the search for lower states, in our DFT code, 12 runs (146 atoms): 36 to 92 s each on one H100.", "HSE06 saddle search and single point, in our DFT code, 6 runs (146 atoms): 27 to 38 s each on one H100.", "r²SCAN relaxation and single point, in our DFT code, 6 runs (146 atoms): 139 to 386 s each on 8 vCPUs (AMD EPYC, Intel Xeon).", "HSE06 relaxation and single point, in our DFT code, 6 runs (146 atoms): 22 to 28 s each on one H100.", "the whole cell's rough r²SCAN force constants, by finite differences, in our DFT code, 11 runs (146 atoms): 131 to 198 s each on one H100.", "single points in r²SCAN, HSE06, DD-PBE0, HISS, with the search for lower states, in our DFT code, 4 runs (146 atoms): 40 to 42 s each on one H100."]}